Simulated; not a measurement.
{"material": "amorphous Ti₆₇Zr₂₀Ta₁₃ oxide", "nominal_atomic_percent": {"O": 67.37, "Ta": 4.24, "Ti": 21.86, "Zr": 6.53}, "how_its_cells_were_made": "The learned potential PET-MAD-S 1.6 cooled 6 melts of about 100 atoms (starting temperature 3000 to 3400 K) at 67 to 74 K/ps, with its pressure corrected to DFT's, to 45% of their starting temperature, and then to 300 K in a few ps. VASP, in r²SCAN+rVV10 without spin, then relaxed each glass's atoms and volume at 0 K. Springs kept the hot anions from pairing. So fast a quench leaves more disorder than a real glass has, and the composition may really crystallise or unmix.", "cells": 6, "density": {"method": "The volume that VASP's r²SCAN+rVV10 gave after the learned potential's quench.", "known_error": "It was 4% from the measured density (root mean square) in 45 oxide glasses and dense films.", "g_per_cm3": 4.94}, "thermal_conductivity": {"method": "Calculated by the harmonic theory of Allen and Feldman, in r²SCAN+rVV10 without spin, by our plane-wave PAW DFT code. That relaxed each cell's atoms again at its volume, to 0.003 eV/Å, and found its force constants by perturbation theory, at 500 eV and Γ. They were interpolated to 4×4×4 wavevectors, with the long-ranged forces of the Born charges. A mode's diffusivity sums its couplings to the others by the heat flux, and we gave that sum's delta function a Gaussian's standard deviation of 1.2 to 1.3 meV, which is four spacings of the lower half of the modes. The modes have Bose–Einstein statistics, and the structure is frozen at every temperature. Anharmonicity, the long free paths of sound waves, any electrons' heat and a film's interfaces are left out.", "known_error": "It usually reads low, and it failed its check on films. For about 55 bulk oxide glasses at room temperature, it gave a median 0.8 of the measured value, and 0.65 to 1.1 for eight in ten. About a quarter of those were measured as diffusivities, which we multiplied by our own heat capacities. For 19 oxide and nitride films the median was 0.8 too, but that range was 0.5 to 1.6, and it predicted the changes between one laboratory's films no better than assuming none. In–Zn and In–Ga–Zn oxides read 0.45 to 0.75, and no oxide of Hf or Zr could be checked. Other temperatures are nearly unchecked, and the cold values can be much lower still, as Si₃N₄'s was at 100 K.", "numerical_tests": "In tests on three to fourteen oxide cells each, other k-points, a higher cutoff or HSE06 moved the value at 300 K by under 2%. Twice the atoms moved Al₂O₃'s by 2%, and SiO₂'s by −1 ± 8%. VASP's force constants, with our own sum, agreed within 3% in two cells.", "cautions": ["Some of these results are doubtful; see the notes after them."], "at_300_k_w_per_m_k": 1.04, "its_standard_error_over_the_cells": 0.01, "by_cell_at_300_k_w_per_m_k": {"1": 1.01, "2": 1.09, "3": 1.03, "4": 1.06, "5": 1.01, "6": 1.06}, "thermal_diffusivity_at_300_k_mm2_per_s": 0.405, "by_temperature_w_per_m_k": {"100 K": 0.463, "150 K": 0.681, "200 K": 0.842, "250 K": 0.958, "300 K": 1.04, "400 K": 1.15, "500 K": 1.21, "600 K": 1.25}, "notes_on_the_results": {"cautions": ["In cells 1 and 3, some interpolated modes away from Γ are imaginary, and are left out."]}}, "minimum_thermal_conductivity": {"method": "Cahill and Pohl's formula, for comparison, with the speeds of sound from Voigt's averages of VASP's r²SCAN+rVV10 elastic constants. For those a learned potential proposed how the ions follow a strain.", "known_error": "For about 75 oxides and nitrides, the value at 300 K was a median 1.0 times the measured one, and 0.7 to 1.6 for eight in ten. Such cells' Young's moduli average about a fifth under the measured ones, so the speeds are probably a tenth low.", "longitudinal_and_transverse_speeds_km_per_s": [5.87, 3.13], "at_300_k_w_per_m_k": 1.1, "at_high_temperature_w_per_m_k": 1.3}, "thermodynamics": {"method": "Our harmonic sums over the same r²SCAN+rVV10 modes of our DFT code, at constant volume.", "known_error": "They weren't checked against measurements. They leave out anharmonicity, expansion, the glass transition and the configurational entropy.", "heat_capacity_j_per_g_k": {"100 K": 0.191, "150 K": 0.307, "200 K": 0.4, "250 K": 0.47, "300 K": 0.522, "400 K": 0.589, "500 K": 0.628, "600 K": 0.651}, "vibrational_entropy_at_300_k_j_per_k_and_mole_of_atoms": 17.6, "zero_point_energy_mev_per_atom": 73.6}, "vibrations": {"method": "Our sums over the same harmonic r²SCAN+rVV10 modes and Allen–Feldman diffusivities of our DFT code, with the cells pooled. A participation ratio is 1 where all atoms share a mode's energy equally.", "known_error": "They weren't checked against measurements. In four cells of various glasses, VASP's wavenumbers agreed within about 5 cm⁻¹ (root mean square). So small a cell describes the lowest band poorly, and overstates a localised mode's participation ratio.", "columns": ["per cent of the modes", "their mean diffusivity in mm²/s", "per cent of the conductivity at 300 K", "their mean participation ratio at Γ", "per cent of the infrared intensity at Γ, by the Born charges of every cell"], "by_wavenumber_per_cm": {"0 to 50": [0.9, 1.356, 4.0, 0.16, 0.0], "50 to 100": [4.8, 0.604, 9.7, 0.24, 0.8], "100 to 150": [7.3, 0.5, 11.9, 0.34, 1.5], "150 to 200": [8.6, 0.459, 12.5, 0.41, 3.2], "200 to 250": [8.9, 0.422, 11.5, 0.45, 5.4], "250 to 300": [8.7, 0.402, 10.3, 0.45, 8.8], "300 to 350": [8.1, 0.376, 8.5, 0.46, 10.9], "350 to 400": [7.5, 0.352, 6.9, 0.44, 9.7], "400 to 450": [7.3, 0.316, 5.6, 0.42, 11.1], "450 to 500": [7.1, 0.319, 5.1, 0.39, 10.0], "500 to 550": [6.3, 0.302, 3.9, 0.38, 10.1], "550 to 600": [5.7, 0.291, 3.1, 0.34, 7.9], "600 to 650": [4.8, 0.284, 2.3, 0.31, 8.0], "650 to 700": [3.2, 0.234, 1.1, 0.27, 3.4], "700 to 750": [2.6, 0.305, 1.0, 0.29, 2.2], "750 to 800": [2.6, 0.34, 1.0, 0.27, 2.1], "800 to 850": [2.5, 0.303, 0.8, 0.23, 2.2], "850 to 900": [1.7, 0.306, 0.5, 0.14, 1.5], "900 to 950": [0.9, 0.222, 0.2, 0.1, 0.7], "950 to 1000": [0.4, 0.182, 0.1, 0.09, 0.4]}}, "dielectric_response": {"method": "Perturbation theory in r²SCAN+rVV10 by our DFT code, on a shifted 2×2×2 mesh, with the ions' part from the harmonic modes at Γ. One soft mode can dominate that part in a cell, so these are medians over every cell.", "known_error": "These weren't themselves checked against measurements. In 356 oxide cells both constants were a median 2% above those of a method in VASP, whose static constant erred by about 25% against measured oxides. That one was 1.6 to 1.8 times too high for five of nine films with much La or Zr, and only 0.4 to 0.6 of the four highest measured constants, those of Nb₂O₅, SrTa₂O₆, LaLuO₃ and a bismuth borate.", "electronic_dielectric_constant": 5.26, "static_dielectric_constant": 26.7, "mean_born_charges_e": {"O": -2.61, "Ta": 6.48, "Ti": 5.13, "Zr": 5.54}}, "run_times": ["r²SCAN+rVV10 relaxation, perturbation theory with a field and Allen–Feldman sums in our DFT code, 6 runs (98 to 102 atoms): 524 to 627 s each on 16 vCPUs (AMD EPYC)."]}